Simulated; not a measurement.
{"formula": "K2IrBr6", "space_group": "C2/m", "property": "relaxed structure and formation energy", "method": {"name": "r²SCAN+rVV10", "program": "Our DFT code, and our DFT code for spin–orbit coupling, in r²SCAN's locally collinear form"}, "notes": ["A learned potential took the relaxation's first steps, and DFT finished it. No distortion of lower symmetry was looked for, except any that an order of spins or orbitals brings, so the crystal may be unstable against one.", "The hull is built from a list of measured and predicted phases of these elements, in the same method. Most of those were relaxed by a learned potential and then loosely by DFT, which in a few left the potential's cell as it was.", "In our tests the cohesive energies of 22 transition metals missed by 0.4 eV per atom on average, and a compound carries its elements' errors in proportion.", "The states at the Fermi level are averaged over about 0.1 eV.", "A label such as Br1 counts that element's sites, in the structure's order.", "The formation energy is relative to bcc K, fcc Ir and solid Br₂.", "Without a U, r²SCAN+rVV10 can turn an insulating oxide or halide with moments into a metal.", "The magnetic orders were compared without spin–orbit coupling, which is strong on Ir, and can change which is lowest.", "r²SCAN+rVV10 can give a metal moments that are too large, or that the real one lacks, and can choose the wrong order."], "values": {"formation_energy_eV_per_atom": -1.082, "energy_above_hull_meV_per_atom": 6, "cohesive_energy_eV_per_atom": 3.12, "band_gap_eV": 0.0, "states_at_fermi_level_per_eV_per_atom": 0.46, "unenhanced_sommerfeld_coefficient_mJ_per_K2_per_mol_of_atoms": 1.07, "density_g_per_cm3": 4.76, "volume_Å3_per_atom": 29.05, "magnetic_order": "ferromagnetic", "kind_of_order_is_decided_in_this_method": true, "net_moment_μB_per_formula_unit": 1.0, "formation_energy_with_spin_orbit_eV_per_atom": -1.1, "band_gap_with_spin_orbit_eV": 0.0, "states_at_fermi_level_with_spin_orbit_per_eV_per_atom": 0.11, "dimensions_of_bonding": 3, "is_polar": false, "nearest_neighbours_Å": {"Ir–Br": 2.46, "K–Br": 3.33}, "neighbours": {"K": "11 Br at 3.33 to 3.71 Å [1 more Br at 4.22 Å]", "Ir": "6 Br (2 at 2.46 and 4 at 2.48 Å) [IrBr₆ octahedron]", "Br1": "1 Ir at 2.46 Å and 3 K (1 at 3.33 and 2 at 3.66 Å)", "Br2": "1 Ir at 2.48 Å and 4 K (2 at 3.43, 1 at 3.64 and 1 at 3.71 Å)"}, "lowest_mixture_of_other_formulas": [{"formula": "IrBr3", "space_group": "C2/m", "share_of_atoms": 0.444, "formation_energy_eV_per_atom": -0.386, "structure_is_from": "the Materials Project"}, {"formula": "KBr", "space_group": "Fm-3m", "share_of_atoms": 0.333, "formation_energy_eV_per_atom": -1.979, "structure_is_from": "the Materials Project"}, {"formula": "KBr3", "space_group": "Pnma", "share_of_atoms": 0.222, "formation_energy_eV_per_atom": -1.036, "structure_is_by_analogy": true}], "energy_above_that_mixture_meV_per_atom": -21}, "structure": {"cell": {"a": 11.994, "b": 7.311, "c": 7.542, "beta": 127.75}, "sites": [["K", "4i", 0.2482, 0, 0.7338], ["Ir", "2a", 0, 0, 0], ["Br", "4i", 0.2565, 0, 0.3007], ["Br", "8j", 0.0285, 0.2389, 0.7962]], "relaxed_in": "r²SCAN+rVV10", "before_relaxation": {"source": "a calculated one from the Open Quantum Materials Database", "space_group": "C2/m", "cell": {"a": 12.744, "b": 7.399, "c": 7.542, "beta": 125.73}, "sites": [["K", "4i", 0.2493, 0, 0.7487], ["Ir", "2a", 0, 0, 0], ["Br", "4i", 0.2387, 0, 0.2844], ["Br", "8j", 0.0249, 0.2382, 0.792]]}}, "notes_on_the_results": {"notes": ["The values with spin–orbit coupling rest on a further run, with no atom moved and the spins started along c. All the others leave it out. In our tests on six compounds, our DFT code and VASP differed by 0.01 eV per atom on average in the coupling's effect on the formation energy. The states vary steeply with energy near the Fermi level, so their average can be far from the density at that level itself.", "The crystal lies 6 meV per atom above another structure of this formula, one built by analogy with a form of K₂SnBr₆, in space group P4/mnc. That structure has a formation energy of −1.089 eV per atom and 29.3 Å³ per atom, and is listed with 18 atoms in its primitive cell. On its own mesh of k-points, that structure's gap is 0.2 eV in r²SCAN+rVV10 (a full calculation may find another magnetic order, and a gap that differs by about 1 eV).", "Spin–orbit coupling takes its largest spin moment from 0.51 to 0.08 μB.", "With spin–orbit coupling, Ir's spin density can point many ways within each atom, and r²SCAN has no unique form for that. The run with it takes the locally collinear form, which follows the spin's direction at each point. The gap and Ir's spin can depend strongly on that choice, and on the code. The projected form, which is our DFT code's default and takes only the spin along one axis, tends to give narrower gaps, and the multicollinear form wider ones. None is known to be the most accurate. We haven't tested this form's energies or densities of states against another code."], "on_the_method": {"known_error": "On compounds with a large volume per atom in our tests, it missed measured formation enthalpies by 0.06 eV per atom and volumes by 1.7% on average. Its competing phases and elements may have used any of our builds. Put on one zero, their energies agreed within 0.13 meV per atom in nine of ten, but about one magnetic run in fifty ended in another state."}}, "run_times": {"relaxation_and_ground_state": ["The learned potential PET-MAD, first guess at the structure, which DFT may not use (9 atoms): 8 s on 4 vCPUs (AMD EPYC).", "Our DFT code, r²SCAN+rVV10 single point, 2 runs (9 atoms): 11 s (5×5×5 k-mesh, light settings) and 18 s (36 k-points, spin-polarised) on 4 vCPUs (Intel Xeon).", "Our DFT code, r²SCAN+rVV10 single point, 20 runs (spin-polarised): from 6 s (9 atoms, 120 k-points, light settings) to 2.2 min (18 atoms, 192 k-points) on 16 vCPUs, summing to 8.6 min.", "Our DFT code, r²SCAN+rVV10 relaxation, 3 runs (spin-polarised): from 22 s (9 atoms, 5×5×5 k-mesh, 6 steps) to 2.2 min (36 atoms, 36 k-points, 6 steps) on 16 vCPUs (Intel Xeon), summing to 3.8 min.", "Our DFT code, r²SCAN+rVV10 single point with band energies, 3 runs (9 atoms, 384 k-points, spin-polarised): from 33 s (bands at 28 k-points) to 38 s (bands at 258 k-points) on 16 vCPUs (Intel Xeon), summing to 1.7 min.", "Our DFT code, r²SCAN+rVV10 single point (9 atoms, 4×4×4 k-mesh, with the density of states on a finer mesh, spin-polarised): 29 s on 16 vCPUs (Intel Xeon).", "Our DFT code, r²SCAN+rVV10+SOC single point (9 atoms, 4×4×4 k-mesh, with the density of states on a finer mesh): 2.5 min on 16 vCPUs (Intel Xeon).", "Together these used 4.6 vCPU-hours."]}}